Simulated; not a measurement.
{"formula": "LuAgSn", "space_group": "P-62m", "property": "surface energy and work function", "of": {"face": "(1 0 -1 0)", "terminations": ["Sn, with Lu at 0.62 Å beneath it as cut", "Ag, with LuAgSn at 1.55 Å beneath it as cut"]}, "method": {"name": "r²SCAN on a slab", "program": "dft", "known_error": "In our r²SCAN tests, work functions were 0.2 eV too low on average and up to 0.7 (37 faces of 16 crystals), and five elements' mean surface energies within 21% of measurement; compounds' are untested."}, "notes": ["The surface stress is rough: in our test on one face of a metal, it went from 0.8 to 1.9 N/m with the mesh and the thickness.", "The cut breaks 18.6 Lu–Ag (3.22 to 3.51 Å), 9.3 Ag–Sn (2.79 Å), 9.3 Lu–Sn (3.09 to 3.14 Å) and 6.2 Lu–Lu (3.74 Å) bonds per nm², for the two new faces together.", "The slab's two sides differ, so its energy and stress are their means, and any pair of numbers is in the order of the terminations.", "The slab is bare and stoichiometric. A learned potential (PET-OMat) chose its cut and starting positions, from which r²SCAN relaxed it, with its middle held. A reconstruction may have been missed, and no other thickness was tried.", "The values leave out spin–orbit coupling.", "The remaining notes are on the crystal's structure and ground state.", "A real form can lie above another if it is made at high pressure or temperature. DFT can also misrank two forms, as r²SCAN puts rutile above anatase, and hcp Co above bcc."], "values": {"mean_surface_energy_J_per_m2": 1.27, "work_function_eV": [4.4, 4.36], "mean_tensile_surface_stress_averaged_over_directions_N_per_m": 0.9, "outer_atoms_move_out_from_slab_middle_A": [{"Sn": 0.02}, {"Ag": -0.37}]}, "structure": {"cell": {"a": 7.272, "c": 4.426}, "sites": [["Lu", "3f", 0.4312, 0, 0], ["Ag", "3g", 0.7535, 0, 0.5], ["Sn", "1a", 0, 0, 0], ["Sn", "2d", "1/3", "2/3", 0.5]], "relaxed_in": "r²SCAN", "starting_structure": "a calculated one from the Materials Project", "slab": {"atoms": 27, "thickness_A": 18.9, "surface_cell": {"a": 4.43, "b": 7.27, "gamma": 90.0}}}, "ground_state": {"method": "r²SCAN", "program": "dft", "energy_above_hull_meV_per_atom": 15, "magnetic_order": "none"}, "notes_on_the_results": {"notes": ["Another cut of this face gives 1.25 J/m², as the mean of its two sides.", "Another cut of this face gives 1.23 J/m².", "The remaining notes are on the crystal's structure and ground state.", "The crystal lies 15 meV per atom above another structure of this formula, one from the Materials Project in space group P6_3mc."]}, "run_times": {"this_property": ["The learned potential PET-OMat, first guess at the structure, which DFT may not use (9 atoms): 14 s on 4 vCPUs (AMD EPYC).", "The learned potential PET-OMat, screening and relaxations of candidate slabs, 4 runs (at most 112 atoms): from 60 s (1 face) to 8.1 min (11 faces) on 16 vCPUs (AMD EPYC), summing to 12 min.", "r²SCAN relaxation in a fixed cell, 5 runs (cell with vacuum): from 26 s (27 atoms, 25 k-points, 4 steps) to 6.6 min (54 atoms, 25 k-points, 5 steps) on 16 vCPUs, summing to 11 min.", "r²SCAN single point, 6 runs: from 35 s (27 atoms, 64 k-points, cell with vacuum) to 4.8 min (54 atoms, 56 k-points, cell with vacuum) on 16 vCPUs (Intel Xeon), summing to 12 min.", "r²SCAN single point, 3 runs (9 atoms): from 64 s (960 k-points) to 4.5 min (1,176 k-points) on 4 vCPUs (Intel Xeon), summing to 9.8 min.", "Together these used 10 vCPU-hours.", "These runs were for 5 cuts of its faces together."]}}